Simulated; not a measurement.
{"formula": "CaYNi2In4", "space_group": "Amm2", "property": "plasma frequency and Fermi velocity", "method": {"name": "r²SCAN", "program": "The DFT code and BoltzTraP2 26.3.1", "known_error": "In our tests on 28 metals, its plasma frequencies missed the measured ones by 13% in the median and were mostly too high, most of all in the magnets Fe and FeSn, at 1.7 and 2.6 times the measured."}, "notes": ["BoltzTraP2 interpolated the bands from 1475 irreducible k-points. The sums over the Fermi surface are at 300 K, without spin–orbit coupling. The plasma frequency is Drude's, unscreened. All electrons are taken to have one mean free path λ, which isn't calculated. Correlations that make electrons heavier are left out."], "values": {"plasma_frequency_eV": 4.01, "rms_fermi_velocity_1e5_m_per_s": 5.37, "resistivity_times_mean_free_path_1e-16_ohm_m2": 17.3, "lowest_plasma_frequency_eV": 3.76, "highest_plasma_frequency_eV": 4.45, "resistivity_times_mean_free_path_along_best_axis_1e-16_ohm_m2": 14.2, "resistivity_times_mean_free_path_along_worst_axis_1e-16_ohm_m2": 19.6}, "structure": {"cell": {"a": 7.442, "b": 4.296, "c": 10.465}, "sites": [["Ca", "2a", 0, 0, 0], ["Y", "2b", 0.5, 0, 0.1275], ["Ni", "2a", 0, 0, 0.2791], ["Ni", "2b", 0.5, 0, 0.8481], ["In", "4c", 0.1992, 0, 0.712], ["In", "4c", 0.3015, 0, 0.4161]], "relaxed_in": "r²SCAN", "starting_structure": "a calculated one from the Open Quantum Materials Database"}, "ground_state": {"method": "r²SCAN", "program": "dft", "energy_above_hull_meV_per_atom": 22, "magnetic_order": "none"}, "notes_on_the_results": {"notes": ["The plasma frequency is 4.45 eV along b, 3.78 along a and 3.76 along c, with a root mean square of 4.01. On their own k-mesh, these sums have 0.45 states per eV and atom at the Fermi level.", "The resistivity times λ is 14.2 × 10⁻¹⁶ Ω m² along b, 19.2 along c and 19.6 along a, with a harmonic mean of 17.3."]}, "run_times": {"this_property": ["r²SCAN single point with band energies (8 atoms, 300 k-points, bands at 90 k-points): 35 s on 4 vCPUs (AMD EPYC).", "r²SCAN single point with band energies, 6 runs (8 atoms, 300 k-points): from 15 s (bands at 228 k-points) to 26 s (bands at 1,475 k-points) on 16 vCPUs (AMD EPYC), summing to 2.3 min.", "BoltzTraP2, band interpolation and Boltzmann transport, 4 runs (8 atoms, 5 bands): from 3 s (90 irreducible k-points) to 11 s (1,475 irreducible k-points) on 4 vCPUs (AMD EPYC), summing to 22 s.", "Together these used 41 vCPU-minutes."]}}